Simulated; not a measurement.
{"formula": "Ba3Mg2Cu2P4", "space_group": "P-3m1", "property": "Seebeck coefficient against doping and temperature", "of": {"carriers": "holes"}, "method": {"name": "Boltzmann equation at a constant relaxation time, on HSE06's bands with spin–orbit coupling, as our own script fitted them to its levels and r²SCAN's", "program": "The DFT code and BoltzTraP2 26.3.1", "known_error": "In our tests on 16 doped crystals with gaps under 1 eV in r²SCAN, it missed 66 measured coefficients by 20 μV/K in the median, and nine in ten by under 70. Our checks add no k-points between the lines that a note describes, so a value can occasionally be off by several times what they show, above all where many bands cross near an edge, as in a supercell."}, "notes": ["Each mass is that of one parabolic band with as many holes and the same conductivity or Seebeck coefficient. Those are of the holes alone, and count the undoped crystal's own among them.", "While one sign of carrier conducts, the coefficient depends on how the relaxation time changes with energy, and not on its length. The second set of values has scattering in proportion to the density of states, which in doped crystals missed measurements by more, nearly always falling short, and sometimes had the wrong sign.", "The highest power factor is sought among the dopings of 10¹⁷ to 10²¹ per cm³ that give the coefficient the carriers' own sign, and leave the Fermi level within 0.5 eV of the gap.", "Doping only moves the Fermi level in the static crystal's bands, which is crude at 10²¹ per cm³. Phonon drag and polarons are left out, and whether the crystal can be so doped or so heated isn't calculated."], "caution": "Some of these results are doubtful; see the notes after them.", "values": {"net_doping_per_cm3": [1e+18, 1e+19, 1e+20, 1e+21], "seebeck_coefficient_microvolt_per_K": {"300 K": [462, 266, 87, 28], "600 K": [527, 335, 144, 47], "900 K": [264, 365, 186, 63]}, "seebeck_coefficient_with_scattering_by_density_of_states_microvolt_per_K": {"300 K": [424, 236, 80, 26], "600 K": [508, 314, 124, 21], "900 K": [405, 342, 150, 21]}, "seebeck_coefficient_by_axis_microvolt_per_K": {"a": {"300 K": [462, 267, 87, 28], "600 K": [527, 335, 144, 47], "900 K": [267, 365, 186, 63]}, "c": {"300 K": [null, null, null, null], "600 K": [null, null, null, null], "900 K": [null, null, null, null]}}, "conductivity_over_relaxation_time_1e18_per_ohm_m_s": {"300 K": [0.07, 0.69, 6.8, 47], "600 K": [0.069, 0.68, 6.7, 46], "900 K": [0.17, 0.67, 6.4, 45]}, "conductivity_over_relaxation_time_by_axis_1e18_per_ohm_m_s": {"a": {"300 K": [0.1, 1.0, 10, 70], "600 K": [0.1, 1.0, 10, 69], "900 K": [0.26, 1.0, 9.5, 68]}, "c": {"300 K": [null, null, null, null], "600 K": [null, null, null, null], "900 K": [null, null, null, null]}}, "undoped_seebeck_coefficient_microvolt_per_K": {"600 K": 208, "900 K": 137}, "undoped_seebeck_coefficient_with_scattering_by_density_of_states_microvolt_per_K": {"600 K": 523, "900 K": 370}, "undoped_seebeck_coefficient_by_axis_microvolt_per_K": {"a": {"600 K": 214, "900 K": 141}, "c": {"600 K": null, "900 K": null}}, "undoped_conductivity_over_relaxation_time_1e18_per_ohm_m_s": {"600 K": 0.0085, "900 K": 0.15}, "undoped_conductivity_over_relaxation_time_by_axis_1e18_per_ohm_m_s": {"a": {"600 K": 0.013, "900 K": 0.22}, "c": {"600 K": null, "900 K": null}}, "undoped_carriers_of_each_sign_per_cm3": {"600 K": 8.3e+16, "900 K": 1.5e+18}, "fermi_level_below_the_valence_band_top_eV": {"300 K": [-0.07, -0.01, 0.1, 0.46], "600 K": [-0.2, -0.07, 0.08, 0.46], "900 K": [-0.28, -0.16, 0.05, 0.45]}, "conductivity_mass_in_electron_masses": {"300 K": [0.4, 0.41, 0.41, 0.6], "600 K": [0.41, 0.41, 0.42, 0.61], "900 K": [0.43, 0.43, 0.44, 0.62]}, "seebeck_mass_in_electron_masses": {"300 K": [0.78, 0.78, 0.66, 0.94], "600 K": [0.68, 0.67, 0.62, 0.78], "900 K": [0.64, 0.63, 0.61, 0.72]}, "highest_power_factor_over_relaxation_time_1e10_W_per_m_K2_s": {"300 K": 6.6, "600 K": 14, "900 K": 23}, "doping_at_that_power_factor_per_cm3": {"300 K": 4e+19, "600 K": 8e+19, "900 K": 2e+20}, "seebeck_coefficient_at_that_power_factor_microvolt_per_K": {"300 K": 157, "600 K": 162, "900 K": 154}, "gap_of_these_bands_eV": 0.72}, "structure": {"cell": {"a": 4.276, "c": 16.753}, "sites": [["Ba", "1a", 0, 0, 0], ["Ba", "2c", 0, 0, 0.2706], ["Mg", "2d", "1/3", "2/3", 0.4442], ["Cu", "2d", "1/3", "2/3", 0.8645], ["P", "2d", "1/3", "2/3", 0.1353], ["P", "2d", "1/3", "2/3", 0.6018]], "relaxed_in": "r²SCAN", "starting_structure": "a calculated one, made by putting other elements into a structure from the Materials Project or the Crystallography Open Database and relaxing it with the learned potential PET-OMat"}, "ground_state": {"method": "r²SCAN", "program": "dft", "energy_above_hull_meV_per_atom": 8, "magnetic_order": "none"}, "notes_on_the_results": {"notes": ["The bands are r²SCAN's, corrected by a fit to HSE06's own levels at 35 k-points. Near the edges the fit misses a point that is left out of it by about 2 meV, on average.", "The bands have a gap of 0.72 eV, against a gap of 0.25 eV in r²SCAN with spin–orbit coupling. HSE06 was made self-consistent on a thin k-mesh, which can widen a narrow gap by about 0.05 eV.", "The sums count the calculated bands' states within 1.2 eV of the band edges, with BoltzTraP2's limit on the Fermi function's argument (fd._FD_XMAX) set to 60. For the second set, our script finds the mean squared velocity at each energy in bins of 0.005 meV, on up to eight randomly shifted k-meshes.", "BoltzTraP2 interpolated the bands from 1,096 k-points that symmetry leaves distinct, and misses further points near the edges by about 1 meV. The crystal's lattice planes lie up to 16.8 Å apart, so each k-point near a band edge was put on a line of 16 across the zone, at right angles to those planes. As a check, the sums were repeated with lines of half as many, and with a Fourier series that is smoother from one line to the next, each time with other random shifts. That changes the given tables of Seebeck coefficients and conductivities by 5% or less, with a coefficient's size taken as at least 86 μV/K and at most 500. Any that it changes by over 5%, or doesn't give, is null, as is an axis's coefficient wherever its conductivity is. So is any mass or power factor that rests on one, or itself changes by over 10%, or whose best doping isn't settled. The values along an axis are null wherever it conducts under 2% as well as the best, since the fit's errors of a few meV can exceed the bands' own dispersion along it.", "The undoped crystal's own electrons and holes change the coefficient by 10 μV/K or more up to 10¹⁹ per cm³ at 900 K, and the second set's often at heavier doping and lower temperature too. Those values hang on the gap, and on giving electrons and holes the same relaxation time.", "The undoped values hang on the gap, and the coefficient above all on the assumption that electrons and holes have the same relaxation time. At 600 K they hold only for a perfect crystal, since a real one's defects can outnumber so few carriers. At 300 K so few carriers cross the gap that they aren't given.", "The values without an axis are for grains of all orientations side by side. It can conduct under 5% as well along c as it does at best, so the coefficient there is of little use, and a few carriers of the other sign can set it.", "The remaining notes are on the crystal's structure and ground state.", "In r²SCAN, a gap as narrow as this crystal's is often half the real one, or less."]}, "run_times": {"this_property": ["r²SCAN+SOC single point with band energies, 6 runs (11 atoms, 98 k-points): from 10 s (bands at 4 k-points) to 33 s (bands at 96 k-points) on 16 vCPUs, summing to 1.8 min.", "Gaussian-process model of a hybrid's correction to the bands, 3 runs: 1 s each on 4 vCPUs, summing to 3 s.", "HSE06+SOC single point with band energies, 2 runs (11 atoms, 16 k-points, light settings): 1.7 min (bands at 13 k-points) and 2.6 min (bands at 18 k-points) on 16 vCPUs.", "r²SCAN+SOC single point with band energies, 7 runs (11 atoms, 98 k-points): from 35 s to 52 s (both of those: bands at 135 k-points) on 16 vCPUs (Intel Xeon), summing to 5.0 min.", "BoltzTraP2, band interpolation and Boltzmann transport, 3 runs (11 atoms, 9 bands): from 33 s (556 irreducible k-points) to 49 s (1,096 irreducible k-points) on 4 vCPUs (AMD EPYC), summing to 2.2 min.", "Together these used 3.1 vCPU-hours."]}}